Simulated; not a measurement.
{"formula": "BiPtO3", "space_group": "P2_1/m", "property": "band gap", "method": {"name": "HSE06, without phonons or spin–orbit coupling, but for the values that name the coupling", "program": "dft", "known_error": "We have no test on such crystals, and in our tests on nine compounds of Pd, Pt or Ir without moments, none an oxide, fluoride or chloride, HSE06 missed the measured gap by 0.3 eV on average, either way."}, "notes": ["HSE06's band edges were sought on its k-mesh, at points where the ground state's bands lie at or near their edges, and where its own levels pointed to a narrower gap. So a place that symmetry doesn't fix is usually taken from those bands, and is only rough.", "The change that spin–orbit coupling makes to the gap is from HSE06 made self-consistent with it.", "Coordinates of k are in the reciprocal axes of the conventional cell."], "values": {"band_gap_eV": 1.95, "gap_type": "indirect, but nearly direct", "valence_top_at": "zone-boundary point k = (0.5, 0, −0.5)", "conduction_bottom_at": "near k = (0.47, 0, −0.37)", "least_direct_gap_eV": 1.97, "least_direct_gap_at": "zone-boundary point k = (0.5, 0, −0.5)", "band_gap_with_spin_orbit_eV": 1.7, "gap_type_with_spin_orbit": "indirect", "least_direct_gap_with_spin_orbit_eV": 1.81}, "structure": {"cell": {"a": 5.922, "b": 7.304, "c": 6.408, "beta": 108.08}, "sites": [["Bi", "2e", 0.0017, 0.25, 0.4548], ["Bi", "2e", 0.4599, 0.25, 0.952], ["Pt", "2a", 0, 0, 0], ["Pt", "2d", 0.5, 0, 0.5], ["O", "2e", 0.6464, 0.25, 0.4769], ["O", "2e", 0.8917, 0.25, 0.0499], ["O", "4f", 0.1196, 0.0503, 0.7427], ["O", "4f", 0.351, 0.0279, 0.1711]], "relaxed_in": "r²SCAN", "starting_structure": "a calculated one from the Alexandria database"}, "ground_state": {"method": "r²SCAN", "program": "dft", "energy_above_hull_meV_per_atom": 54, "band_gap_eV": 1.1, "band_gap_with_spin_orbit_eV": 0.95, "magnetic_order": "none"}, "notes_on_the_results": {"notes": ["At their nearest, the two edges' k-points lie 0.13 Å⁻¹ apart.", "The coupling changes the ground state's gap by at most a third, and on average narrows its direct gaps by under a third of the least one, so the bands are taken not to be inverted by it."]}, "run_times": {"this_property": ["HSE06 single point with band energies, 3 runs (20 atoms, bands at 7 k-points): from 19 s (20 k-points) to 45 s (60 k-points) on 16 vCPUs (AMD EPYC), summing to 89 s.", "HSE06+SOC single point with band energies (20 atoms, 36 k-points, bands at 2 k-points): 1.9 min on 32 vCPUs (AMD EPYC).", "Together these used 84 vCPU-minutes."]}}